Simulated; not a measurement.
{"formula": "Cs3RbAu2Sb2", "space_group": "Pm", "property": "refractive index and optical absorption", "method": {"name": "r²SCAN+rVV10 by independent particles, moved to HSE06's gap, without excitons, local fields, phonons or spin–orbit coupling", "program": "dft", "known_error": "In our tests on 54 crystals with direct gaps over 1.2 eV, it missed the refractive index measured below the gap by 3% on average, while Abbe numbers were about a quarter too high, and absorption near the edge was often only half the measured."}, "notes": ["If p, d or f levels of Au and Sb form a band edge, spin–orbit coupling mixes them, which can brighten a weak or forbidden transition, though not one that parity forbids, and can shrink the spread between polarisations.", "The onsets share the error of HSE06's gap. In our tests on 150 semiconductors to which it gave 1 to 4 eV, HSE06 missed the measured gap by 0.3 eV on average, and was up to about 1 eV too narrow in ionic ones.", "The remaining notes are on the crystal's structure and ground state.", "Without spin–orbit coupling, a narrow gap in r²SCAN+rVV10 of a compound of Sb, Te, Hg or Tl can be too wide as well as too narrow."], "caution": "Some of these results are doubtful; see the notes after them.", "values": {"refractive_index_at_long_wavelengths": 2.67, "electronic_permittivity": 7.13, "refractive_index_at_589_nm": 3.55, "refractive_index_at_589_nm_by_polarisation": {"at 25° from a": 2.59, "at 46° from c": 3.82, "along b": 4.07}, "birefringence_at_long_wavelengths": 0.491, "birefringence_at_589_nm": 1.481, "abbe_number": null, "onset_of_direct_absorption_at_1_per_μm_eV": 1.71, "onset_above_band_gap_eV": 0.19, "onset_of_direct_absorption_at_10_per_μm_eV": 2.15, "direct_absorption_at_589_nm_per_μm": 7.3, "efficiency_of_an_ideal_solar_cell_0.5_μm_thick_by_direct_absorption_percent": 24.4}, "structure": {"cell": {"a": 6.608, "b": 7.033, "c": 7.309, "beta": 110.34}, "sites": [["Cs", "1a", 0, 0, 0], ["Cs", "1a", 0.3536, 0, 0.6812], ["Cs", "1b", 0.0435, 0.5, 0.296], ["Rb", "1b", 0.6979, 0.5, 0.6141], ["Au", "2c", 0.5188, 0.2504, 0.1542], ["Sb", "1a", 0.7533, 0, 0.4118], ["Sb", "1b", 0.3002, 0.5, 0.8862]], "relaxed_in": "r²SCAN+rVV10", "starting_structure": "a calculated one from the Open Quantum Materials Database"}, "ground_state": {"method": "r²SCAN+rVV10", "program": "dft", "energy_above_hull_meV_per_atom": 4, "magnetic_order": "none"}, "notes_on_the_results": {"notes": ["Every transition is moved up by 0.29 eV, which makes the least direct gap 1.63 eV, as in HSE06. The band gap in HSE06 is 1.52 eV, and without phonons nothing is absorbed between the two.", "The transition across r²SCAN+rVV10's least direct gap, at Γ, is weak: its Kane energy 2|p|²/m is 0.42 eV, as a mean over polarisations. The first transition at that point whose mean Kane energy is 1 eV or more lies 1.41 eV higher.", "Some polarisation reaches 1 per μm at 1.66 eV, and at 1.92 eV all of them do, a spread of 0.26 eV. The first polarisation lies at 18° from a and the last along b, 90° apart.", "Up to 9 eV, the mean ε₂, smoothed by 0.1 eV, has a peak of 12 at 3.0 eV.", "Light of 589 nm lies above the direct gap, so the index there is the real part of a complex one, which we haven't tested and which can change fast with the wavelength. The mean index rises by 0.5948 from 656 to 486 nm, for an Abbe number of 4.3, which doesn't count, since the crystal absorbs at or near those wavelengths.", "Sunlight (AM1.5G) offers 28.2 mA/cm² above the band gap of 1.52 eV, of which a film 500 nm thick on a mirror, with no reflection at its front, absorbs 21.8 by direct transitions. With only the radiative loss of a perfect absorber with that gap, a film's efficiency would be 24.4%.", "Spin–orbit coupling, which is left out, narrows the band gap by 0.06 eV, but hardly changes the least direct one.", "The remaining notes are on the crystal's structure and ground state.", "The crystal's relaxation moved far from the starting structure."]}, "run_times": {"this_property": ["HSE06 single point with band energies (8 atoms, 48 k-points, bands at 5 k-points): 57 s on 16 vCPUs (Intel Xeon).", "r²SCAN+rVV10 single point with independent-particle optics (8 atoms, 48 k-points, 106 bands, k·p interpolation between the k-points): 2.5 min on 4 vCPUs (Intel Xeon).", "r²SCAN+rVV10 single point with independent-particle optics (8 atoms, 48 k-points, 1 k-point for the optics, 15 empty bands): 89 s on 4 vCPUs (Intel Xeon).", "Together these used 31 vCPU-minutes."]}}